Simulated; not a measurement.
{"formula": "BaY2Si2O7F2", "space_group": "P-1", "property": "lattice thermal conductivity", "of": {"temperature_K": 600}, "method": {"name": "the phonons' Boltzmann equation with three-phonon, four-phonon and isotope scattering, and wave-like tunnelling between branches, on forces from r²SCAN", "program": "The DFT code, phono3py 4.13 and FourPhonon 1.3, with our own scripts for the force constants", "known_error": "In our test of r²SCAN near 300 K on 7 crystals with such strongly damped phonons, it was typically a factor of 1.4 from the measured value, and mostly too low."}, "notes": ["The conductivity is a mean over directions, for the perfect lattice as it is at 0 K, whether or not that survives to this temperature.", "The force constants were fitted to the forces in 142 randomly displaced supercells, with Born charges found by perturbation theory with r²SCAN.", "The strongest bonds set the cubic forces' share, which says little of a loosely held atom.", "The carriers' medians are weighted by the heat that each mode carries, and that of the free path needn't be the product of the other two. These medians follow whichever modes still carry the heat, so more scattering can raise them.", "Branches are counted from the lowest at each wavevector.", "The phonons' mesh has 189 wavevectors, and a listed mode's share of the heat is that of all its equivalent wavevectors together. The modes nearest Γ also stand for the longer waves that the mesh misses, so their shares, and those of the lowest frequencies, depend on the mesh.", "Tunnelling between branches is in the conductivity, and is left out of the shares of the heat and of the medians.", "The grains' walls are taken to scatter every phonon. The values by axis within one grain have the bulk crystal's tunnelling.", "An element's sites are numbered in the order in which the structure lists them.", "Wavevectors q are in the reciprocal axes of the conventional cell.", "The remaining notes are on the crystal's structure and ground state.", "The gap in r²SCAN is typically 20 to 30% too narrow, by our tests."], "caution": "Some of these results are doubtful; see the notes after them.", "values": {"conductivity_W_per_m_K": 1.8, "conductivity_by_axis_W_per_m_K": {"a": 1.7, "b": 2.0, "c": 1.9}, "principal_conductivities_W_per_m_K": [1.6, 1.9, 2.0], "isotopically_pure_conductivity_W_per_m_K": 1.8, "conductivity_in_100_nm_grains_W_per_m_K": 1.6, "conductivity_by_axis_within_one_100_nm_grain_W_per_m_K": {"a": 1.5, "b": 1.7, "c": 1.7}, "frequency_below_which_heat_is_carried_in_100_nm_grains_cm-1": {"50%": 59, "90%": 335}, "percent_of_heat_by_the_lowest_three_branches_in_100_nm_grains": 63, "lattice_thermal_diffusivity_mm2_per_s": 0.65, "isochoric_heat_capacity_MJ_per_m3_K": 2.8, "heat_carriers": {"median_free_path_nm": 16, "median_speed_km_per_s": 3.1, "median_lifetime_ps": 5.1, "percent_of_heat_capacity_that_carries_half_the_heat": 0.45}, "frequency_below_which_heat_is_carried_cm-1": {"50%": 54, "90%": 265}, "percent_of_heat_by_frequency_cm-1": {"0 to 100": 77, "100 to 200": 10, "200 to 300": 4, "300 to 400": 2, "400 to 500": 1, "500 to 600": 2, "over 600": 4}, "percent_of_heat_by_branch": {"1": 27, "2": 28, "3": 14, "4": 4, "5": 3, "6": 1, "7 to 84": 24}, "modes_that_carry_the_most_heat": [{"branch": 3, "at": "q = (0, 1/7, 0)", "equivalent_wavevectors": 2, "frequency_cm-1": 46, "speed_km_per_s": 6.0, "lifetime_ps": 7.3, "percent_of_heat": 3.8}, {"branch": 2, "at": "q = (0, 1/7, 0)", "equivalent_wavevectors": 2, "frequency_cm-1": 26, "speed_km_per_s": 3.4, "lifetime_ps": 19, "percent_of_heat": 3.0}, {"branch": 2, "at": "q = (1/9, −1/7, 0)", "equivalent_wavevectors": 2, "frequency_cm-1": 32, "speed_km_per_s": 3.7, "lifetime_ps": 14, "percent_of_heat": 3.0}, {"branch": 3, "at": "q = (1/9, −1/7, 0)", "equivalent_wavevectors": 2, "frequency_cm-1": 55, "speed_km_per_s": 5.7, "lifetime_ps": 5.8, "percent_of_heat": 2.9}, {"branch": 2, "at": "q = (1/9, 0, 0)", "equivalent_wavevectors": 2, "frequency_cm-1": 30, "speed_km_per_s": 4.7, "lifetime_ps": 8.5, "percent_of_heat": 2.9}, {"branch": 1, "at": "q = (0, 0, 1/3)", "equivalent_wavevectors": 2, "frequency_cm-1": 33, "speed_km_per_s": 3.3, "lifetime_ps": 12, "percent_of_heat": 2.9}, {"branch": 2, "at": "q = (0, 0, 1/3)", "equivalent_wavevectors": 2, "frequency_cm-1": 40, "speed_km_per_s": 4.0, "lifetime_ps": 7.6, "percent_of_heat": 2.6}, {"branch": 1, "at": "q = (1/9, 0, 0)", "equivalent_wavevectors": 2, "frequency_cm-1": 25, "speed_km_per_s": 3.4, "lifetime_ps": 15, "percent_of_heat": 2.5}], "heat_capacity_weighted_anharmonic_linewidth_percent_of_frequency": 4.2, "cubic_forces_at_classical_thermal_displacements_percent_of_harmonic": 20, "four_phonon_percent_of_heat_carrying_phonons_scattering": 12, "tunnelling_percent_of_conductivity": 32}, "structure": {"cell": {"a": 5.168, "b": 6.842, "c": 11.744, "alpha": 92.96, "beta": 102.14, "gamma": 111.48}, "sites": [["Ba", "2i", 0.094, 0.3803, 0.2497], ["Y", "2i", 0.1729, 0.2017, 0.624], ["Y", "2i", 0.3166, 0.1948, 0.9559], ["Si", "2i", 0.2722, 0.9321, 0.218], ["Si", "2i", 0.372, 0.7516, 0.5656], ["O", "2i", 0.0215, 0.2737, 0.7909], ["O", "2i", 0.1272, 0.8534, 0.5558], ["O", "2i", 0.1722, 0.0587, 0.1168], ["O", "2i", 0.2942, 0.554, 0.6399], ["O", "2i", 0.3171, 0.0689, 0.3476], ["O", "2i", 0.4253, 0.7027, 0.4395], ["O", "2i", 0.448, 0.1183, 0.7846], ["F", "2i", 0.2862, 0.8261, 0.9457], ["F", "2i", 0.346, 0.4817, 0.0705]], "relaxed_in": "r²SCAN", "starting_structure": "a measured one from the Crystallography Open Database"}, "ground_state": {"method": "r²SCAN", "program": "dft", "energy_above_hull_meV_per_atom": 0, "magnetic_order": "none"}, "notes_on_the_results": {"notes": ["The direction of the lowest principal value lies 15° from the normal to b and c.", "The conductivity would be 11% higher without four-phonon scattering, and unchanged in the relaxation-time approximation.", "Our own correction for the longest sound waves, which phono3py's mesh samples poorly, gives 13% of the conductivity.", "Tunnelling isn't calculated again for the mean values without four-phonon scattering, with one isotope of each element and in grains, but is held at 0.58 W/(m K).", "By the fitted force constants, the lowest optical mode at Γ is 65 cm⁻¹, with 68% of its kinetic energy on Ba and 18% on F (13% on F2); and the lowest mode of the waves that double the cell, at q = (0, 0, 1/2), is 47 cm⁻¹, moving the atoms mostly along b, with 39% of its kinetic energy on Ba, 27% on Y (26% on Y1), 22% on O and 12% on Si.", "At 600 K its phonons are strongly damped. Heat then also shifts their frequencies, which is left out, and can change the value by a third or more.", "A separate calculation of its harmonic spectrum, by frozen waves, found no imaginary mode at its own wavevectors."]}, "run_times": {"this_property": ["Drawing of randomly displaced supercells: 5 s on 4 vCPUs (AMD EPYC).", "r²SCAN single point, 134 runs: from 8 s (84 atoms, 3 k-points) to 40 s (140 atoms, 6 k-points) on 16 vCPUs (AMD EPYC), summing to 36 min.", "r²SCAN single point, 12 runs (84 atoms, 2 k-points): 12 to 27 s each on 4 vCPUs (AMD EPYC), summing to 3.7 min.", "r²SCAN DFPT permittivity and Born charges with their ground state (28 atoms, 30 k-points, further k-points of its own for the field's response): 30 s on 16 vCPUs (AMD EPYC).", "phono3py and FourPhonon, phonon Boltzmann transport with three-phonon scattering and randomly sampled four-phonon processes, after a fit of force constants to given forces (28 atoms, 189 three-phonon q-points): 19 min on 32 vCPUs (Intel Xeon).", "Together these used 20 vCPU-hours."]}}